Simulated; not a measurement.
{"formula": "TiBr2", "space_group": "P-3m1", "property": "relaxed structure and ground state", "method": {"name": "r²SCAN+D3", "program": "dft", "in_general": "The crystal is relaxed with density functional theory in a plane-wave PAW code, using r²SCAN+D3, with spin. That is r²SCAN, a meta-GGA functional, with the D3(BJ) correction for dispersion forces. DFT starts from a learned potential's guess (PET-MAD or PET-OMat) where that lies near the starting structure, and from the starting structure too where the guess goes far. A few collinear magnetic orders are tried wherever a moment survives, and the relaxation keeps the starting symmetry unless such an order lowers it. All this is at 0 K, for perfectly ordered crystals, without zero-point energy, spin–orbit coupling or a Hubbard U. D3 adds an attraction between pairs of atoms, whose strength goes by their elements and their numbers of neighbours. It is used with Becke–Johnson damping and without its three-body term. D4 has one, but its pair terms differ too, since they depend on charges and have other fitted numbers. In the binding between layers, chains or molecules, that difference outweighed the triples in about half of 38 crystals that we compared. For some elements the pairs' strength can change abruptly with the number of neighbours, which put steps of up to 75 meV per atom in the energies of their measured crystals as we scaled the cells. Such steps turned up with Cr, Mn, Fe, Co, Ni, Ge, Mo, Tc, Ru, Pd, In, Sn, W, Re, Tl and Pb, though seldom with some of them."}, "caution": "Some of these results are doubtful; see the notes after them.", "structure": {"cell": {"a": 3.789, "c": 6.271}, "sites": [["Ti", "1a", 0, 0, 0], ["Br", "2d", "1/3", "2/3", 0.2455]], "relaxed_in": "r²SCAN+D3", "starting_structure": "a calculated one from the Materials Project", "before_relaxation": {"space_group": "P-3m1", "cell": {"a": 3.881, "c": 6.424}, "sites": [["Ti", "1a", 0, 0, 0], ["Br", "2d", "1/3", "2/3", 0.2349]]}}, "values": {"volume_Å3_per_atom": 25.99, "density_g_per_cm3": 4.42, "formation_energy_eV_per_atom": -1.35, "band_gap_eV": 0.77, "least_direct_gap_eV": 0.97, "magnetic_order": "antiferromagnetic", "net_spin_moment_μB_per_formula_unit": 0.0, "largest_atomic_spin_moment_μB": 1.51}, "measured": ["Measured at an unlisted temperature: a = 3.629 Å and c = 6.492 Å (Ehrlich et al., Zeitschrift für anorganische und allgemeine Chemie 312, 80, 1961; COD 1535971). The relaxed volume is 5.3% larger. Only the cell is compared, since that entry's coordinates are uncertain."], "notes_on_the_results": {"notes": ["Relaxed TiBr₂: space group P-3m1, 3 atoms in the primitive cell, 25.99 Å³ per atom, 4.42 g/cm³", "Neighbours: Ti has 6 Br at 2.68 Å [TiBr₆ octahedron]. Br has 3 Ti at 2.68 Å. The shortest Ti–Ti distance is 3.79 Å.", "The strongest bonds, judged by their lengths, form layers, and the shortest contact between those is Br–Br at 3.87 Å.", "DFT ends in this structure both from the starting structure and from a learned potential's guess.", "Formation energy: −1.350 eV per atom, from ω-Ti (space group P6/mmm; r²SCAN+D3 puts this form 22 meV per atom lower than hcp Ti) and solid Br₂ (space group Cmce).", "Magnetism: undecided, since the states that were compared may fill their orbitals differently. The results here are for the one that ends lowest, which is antiferromagnetic, with no net moment. Spins are opposed in 2/3 of the Ti–Ti pairs at 3.79 Å. The spins form alternating (011) layers, 2.9 Å apart. The moments within atomic spheres, whose radii are about 0.4 of each atom's shortest bond and so grow with it, are Ti ±1.51 μB.", "This is the lowest state found from seven collinear starts. On the structure relaxed from parallel spins, rougher runs with fewer k-points give the states these energies in meV per Ti, by the share of Ti–Ti pairs that are opposed: this order (2/3 at 3.85 Å, all at 6.20 Å and 2/3 at 6.66 Å), −39; 2/3 at 3.85 Å, none at 6.20 Å and 2/3 at 6.66 Å, −39; 2/3 at 3.85 Å, all at 6.20 Å and 1/3 at 6.66 Å, −35; 2/3 at 3.85 Å, none at 6.20 Å and 1/3 at 6.66 Å, −35; parallel, 0. With each relaxed and with the full k-points, this state lies 46 meV per Ti below parallel spins. The list leaves out further states, from +0.3 up.", "This order drops a symmetry axis through the Ti ions, whose partly filled d level can then take a filling of its orbitals that parallel spins may have missed. So its difference from parallel spins may not be a coupling of the spins and isn't counted as one, and the order is in doubt.", "This order strains the crystal by up to 0.3%, which is averaged out in the structure above.", "Band gap (r²SCAN+D3): 0.77 eV, indirect. The least direct gap is 0.97 eV. That is in the zone of the magnetic cell, which is twice as large as the crystal's primitive cell and folds its bands."], "on_the_method": {"caveats": ["This order drops a symmetry axis through the Ti ions, whose partly filled d level can then take a filling of its orbitals that parallel spins may have missed. So its difference from parallel spins may not be a coupling of the spins and isn't counted as one, and the order is in doubt."]}}, "run_times": {"this_calculation": ["r²SCAN+D3 single point, 13 runs: from 3 s (3 atoms, 196 k-points, light settings) to 12 s (12 atoms, 48 k-points, spin-polarised, light settings) on 4 vCPUs, summing to 72 s.", "r²SCAN+D3 relaxation, 4 runs (3 atoms, spin-polarised): from 5 s (288 k-points, 2 steps) to 12 s (576 k-points, 9 steps) on 4 vCPUs (AMD EPYC), summing to 28 s.", "r²SCAN+D3 relaxation, 2 runs (6 atoms, spin-polarised): 11 s (240 k-points, 2 steps) and 18 s (135 k-points, 6 steps) on 16 vCPUs (Intel Xeon).", "r²SCAN+D3 single point with band energies, 2 runs (6 atoms, 240 k-points, spin-polarised): 5 s (bands at 56 k-points) and 21 s (bands at 215 k-points) on 16 vCPUs.", "s-dftd3, D3 dispersion energies at several volumes (3 atoms): 1 s on 4 vCPUs (Intel Xeon).", "Together these used 21 vCPU-minutes."]}}